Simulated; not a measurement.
{"formula": "NaNb10O18", "space_group": "P2_1/c", "property": "band gap", "method": {"name": "HSE06, without phonons or spin–orbit coupling", "program": "dft", "known_error": "We have no test on such magnets, and in our tests on 44 magnetic insulators of 3d metals HSE06 missed the measured gap by 0.7 eV on average."}, "notes": ["The least direct gap is taken within one spin.", "An atomic sphere holds only a third to three quarters of a 4d or 5d ion's spin.", "Coordinates of k are in the reciprocal axes of the conventional cell.", "The remaining notes are on the crystal's structure and ground state.", "r²SCAN can choose the wrong magnetic order, or give one to a crystal that really has none."], "caution": "Some of these results are doubtful; see the notes after them.", "structure": {"cell": {"a": 7.851, "b": 9.34, "c": 10.313, "beta": 110.56}, "sites": [["Na", "2a", 0, 0, 0], ["Nb", "4e", 0.0038, 0.1157, 0.6688], ["Nb", "4e", 0.1795, 0.6299, 0.1223], ["Nb", "4e", 0.1967, 0.127, 0.4824], ["Nb", "4e", 0.3953, 0.1133, 0.2713], ["Nb", "4e", 0.3974, 0.6288, 0.4397], ["O", "4e", 0.0097, 0.2385, 0.8499], ["O", "4e", 0.1973, 0.7473, 0.4607], ["O", "4e", 0.2, 0.0066, 0.3027], ["O", "4e", 0.201, 0.5132, 0.304], ["O", "4e", 0.2034, 0.2475, 0.1473], ["O", "4e", 0.3934, 0.0089, 0.0986], ["O", "4e", 0.4007, 0.5039, 0.1081], ["O", "4e", 0.4123, 0.7337, 0.2746], ["O", "4e", 0.4173, 0.2442, 0.4313]], "relaxed_in": "r²SCAN", "starting_structure": "a calculated one from the Materials Project"}, "values": {"band_gap_eV": 0.91, "gap_type": "indirect", "valence_top_at": "zone-boundary point k = (0.5, 0, 0)", "conduction_bottom_at": "Γ", "least_direct_gap_eV": 1.01, "least_direct_gap_at": "Γ", "sizes_of_the_largest_moments_within_atomic_spheres_μB": {"Nb": 0.19}}, "ground_state": {"method": "r²SCAN", "program": "dft", "energy_above_hull_meV_per_atom": 9, "band_gap_eV": 0.4, "magnetic_order": "ferromagnetic", "kind_of_order_is_decided_in_this_method": false}, "notes_on_the_results": {"notes": ["Both edges belong to the majority spin.", "HSE06 can hold up moments and open a false gap in a compound of a 4d or 5d metal that is really a metal, as many ruthenates and molybdates are.", "The remaining notes are on the crystal's structure and ground state.", "The magnetic order is undecided, since the lowest states are too close to rank with confidence."]}, "run_times": {"this_property": ["HSE06 single point with band energies (58 atoms, 12 k-points, bands at 8 k-points, spin-polarised): 1.7 min on 32 vCPUs (AMD EPYC).", "PBEsol+U single point (58 atoms, 4 k-points, spin-polarised): 36 s on 4 vCPUs (AMD EPYC).", "HSE06 single point (58 atoms, 12 k-points, spin-polarised): 84 s on 32 vCPUs (AMD EPYC).", "Together these used 1.7 vCPU-hours."]}}